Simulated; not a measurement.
{"formula": "Sc6Al2O", "space_group": "Fm-3m", "property": "thermal expansion", "method": {"name": "the quasi-harmonic approximation to first order (Grüneisen's relation), by finite displacements in r²SCAN", "program": "The DFT code for the forces and stresses, with our own scripts for the phonons and their sums", "known_error": "In our test of r²SCAN on 24 metals, mostly elements, the mean coefficient near 300 K was typically 10% from the measured one, and nine in ten were within 27%."}, "notes": ["The phonons are frozen waves at one special wavevector, in a supercell of 36 atoms, with the crystal pulled and pushed by up to 0.8%.", "The modes and the stiffness are kept as at 0 K, so above 300 K a real crystal's coefficient usually rises further than these do.", "The full quasi-harmonic approximation, which lets the crystal soften as it swells and here, as a simplification, takes each frequency as a straight line in the strain, is no surer than the first order.", "In our test, a finer set of wavevectors typically moved the Grüneisen parameter of a group of modes by under 0.1, but by up to 0.4, and its mean frequency by up to 6%.", "The listed modes are at the volume of 0 K, and their Grüneisen parameters are for pressure from all sides. A single mode's is less sure than a group's, above all at a low frequency.", "Left out are defects, melting and other changes of phase, and any anharmonicity beyond the modes' shift with strain.", "The spins are held in their order of 0 K at every temperature, so the change of volume as that order is lost, as in Invar, is left out too, as is their heat capacity.", "In our test of r²SCAN on magnetic metals, the mean coefficient was 1% too high for Fe, 18% too high for Co, 19% too low for Ni (against values from memory), and 2.4 times the measured one for Cr, which is near its Néel point.", "A mean coefficient is over the directions, and at one temperature unless a range is named. The bulk moduli are Reuss's bound. Those at 0 and 300 K are the static lattice's at those temperatures' volumes, so they have only the softening that comes from swelling. The modes are grouped by frequency, and their Grüneisen parameters are weighted by heat capacity. Those, the thermal pressures and any compliances are at the volume of 0 K with zero-point motion, and the mean coefficient is the thermal pressure over three times the modulus there.", "Wavevectors q are in the reciprocal axes of the conventional cell."], "caution": "The crystal's structure or ground state is in some doubt; see the notes after the results.", "values": {"mean_linear_expansion_at_300_K_1e-6_per_K": 11.0, "mean_linear_expansion_by_temperature_1e-6_per_K": {"100 K": 5.9, "200 K": 9.8, "300 K": 11.0, "400 K": 11.6, "500 K": 11.9, "700 K": 12.1, "1000 K": 12.4, "1300 K": 12.5}, "mean_linear_expansion_from_300_to_1000_K_1e-6_per_K": 12.0, "fully_quasi_harmonic_expansion_at_300_K_1e-6_per_K": 11.5, "electrons_part_of_expansion_1e-6_per_K": 0.1, "mean_gruneisen_parameter_at_300_K": 1.35, "mean_frequency_by_third_of_the_modes_cm-1": {"lowest": 133, "middle": 200, "highest": 297}, "gruneisen_parameter_by_third_of_the_modes": {"lowest": 1.1, "middle": 1.4, "highest": 1.7}, "part_of_mean_expansion_by_third_of_the_modes_1e-6_per_K": {"lowest": 3.1, "middle": 3.7, "highest": 4.1}, "thermal_pressure_at_300_K_MPa_per_K": 2.7, "zero_point_swelling_percent_of_volume": 0.59, "volume_at_300_K_Å3_per_atom": 19.37, "density_at_300_K_g_per_cm3": 3.24, "static_bulk_modulus_GPa": 84, "bulk_modulus_at_0_K_GPa": 82, "bulk_modulus_at_300_K_GPa": 81, "heat_capacity_at_constant_pressure_at_300_K_J_per_K_mol_atoms": 23.7, "specific_heat_at_300_K_J_per_g_K": 0.628, "electrons_part_of_heat_capacity_J_per_K_mol_atoms": 0.6, "calculated_wavevectors": [{"at": "q = (3/4, 1/4, 1/4)", "modes_as_cm-1_and_gruneisen_parameter": [[93, 1.6], [104, 1.2], [114, 1.1], [132, 1.2], [141, 1.0], [148, 0.8], [150, 1.1], [156, 1.0], [157, 0.8], [172, 1.19], [175, 1.29], [191, 1.39], [195, 0.84], [197, 0.92], [210, 1.73], [215, 1.76], [224, 1.67], [226, 1.74], [229, 1.66], [230, 1.68], [235, 1.64], [237, 1.49], [237, 1.71], [289, 1.26], [401, 1.98], [406, 1.94], [407, 1.91]]}]}, "structure": {"cell": {"a": 8.831}, "sites": [["Sc", "24e", 0.2489, 0, 0], ["Al", "8c", 0.25, 0.25, 0.25], ["O", "4a", 0, 0, 0]], "relaxed_in": "r²SCAN", "starting_structure": "a calculated one from the Alexandria database"}, "ground_state": {"method": "r²SCAN", "program": "dft", "energy_above_hull_meV_per_atom": 40, "magnetic_order": "antiferromagnetic", "kind_of_order_is_decided_in_this_method": false}, "notes_on_the_results": {"notes": ["The wavevectors were chosen by the learned potential PET-OMat, which gives 12.3 × 10⁻⁶/K for the mean coefficient at 300 K, on a structure that the potential relaxed and DFT didn't. In our tests such a set typically missed a denser one's mean coefficient by 1%, and one time in ten by 4%.", "No mode at these wavevectors has a negative Grüneisen parameter.", "In DFT the crystal has no imaginary mode at the wavevectors that were calculated for these numbers, near the volume that zero-point motion gives it. The electrons are smeared by 0.25 eV, which can hide an instability that comes from states near the Fermi level. The crystal is stable throughout the zone in the learned potential PET-OMat, on a structure that the potential relaxed and DFT didn't.", "A separate calculation of its harmonic spectrum, by frozen waves, found no imaginary mode at its own wavevectors.", "The remaining notes are on the crystal's structure and ground state.", "The magnetic order is undecided, since the lowest states are too close to rank with confidence. DFT often gives a metal weak moments that the real one lacks, so this one's may not be real.", "In its magnetic order, a distortion strains the crystal by up to 0.4%, which is averaged out in the structure that is given."]}, "run_times": {"this_property": ["The learned potential PET-OMat, relaxation, and quasi-harmonic phonons in supercells (9-atom unit cell): 28 s on 4 vCPUs (AMD EPYC).", "r²SCAN single point, 30 runs (spin-polarised): from 12 s (18 atoms, 196 k-points) to 6.7 min (36 atoms, 48 k-points) on 16 vCPUs, summing to 43 min.", "Together these used 11 vCPU-hours."]}}